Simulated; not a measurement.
{"material": "amorphous SiO₂/largely crystalline HfO₂ with an oxide layer of 75% Pa and 25% V", "family": "dipole layers between amorphous silica and largely crystalline hafnia", "design": {"dopant": "V", "codopant": "Pa", "share": 75}, "added_cations_1e14_per_cm2": {"Pa": 5.44, "V": 1.81}, "method": "Learned potentials made this structure. NEP89 quenched the two films, and PET-MAD relaxed them, and then, with every mass set to 25 u, melted the middle of the stack at 5000 K, held it at 3200 K for 4.5 ps, cooled it to 1400 K in 9 ps and then to 100 K, and relaxed it. r²SCAN at 500 eV (PAW, Γ point, dipole correction) then relaxed it for up to 12 steps, towards 0.12 eV/Å. Atoms tagged 0 stayed where the potentials put them, and those tagged 2 moved as one body. The undoped stacks' and crystalline oxides' values were calculated beforehand in the DFT code, with the same PAW files. A threshold shift is the vacuum step of a blank, which is the same stack with a layer of HfO₂, less this stack's.", "check_against_measurements": "This method missed its check: for six elements, differences between mean shifts were 0.32 V off, where 0.25 was allowed and predicting no change gives 0.44. That supports a large change's direction, and not its size. The other quantities are unchecked. No measured shift was compared for Pa. No measured shift was compared for V.", "limits": "There is no silicon channel, gate metal or fixed charge, and the layer was put at the interface by hand. The potentials have no explicit long-range electrostatics. PET-MAD's energies favour large dipoles more than r²SCAN's do, so it probably exaggerates differences between layers. The slab's free faces can set its gap. The melt's height is fixed by an assumed volume for each oxide, which the added thickness mostly repeats.", "note": "This is one small glass. Its step scatters from glass to glass by 0.6 to 1.2 V, depending on the layer, so only the mean of many is a prediction. A state's shares are as the DFT code divides it among the atoms, and another division would give other shares.", "zero_of_the_shifts": "The blank only adds HfO₂ to HfO₂, which should shift nothing, yet its vacuum step lies 0.26 ± 0.05 V from that of the stack with no layer, for an unknown cause. So the zero of these shifts is unsure by about that much, and those from the blank were mostly more negative than the measured ones.", "threshold_shift_of_all_cells_V": {"mean": -0.267, "standard_error": 0.06, "cells": 127, "mean_from_the_stack_with_no_layer": -0.001}, "r2SCAN": {"vacuum_step_hafnia_less_silica_eV": -1.34, "slab_gap_eV": 2.103, "highest_filled_state_shares": {"Si": 0.0, "O": 0.95, "Hf": 0.04, "Pa": 0.0, "V": 0.0}, "lowest_empty_state_shares": {"Si": 0.0, "O": 0.23, "Hf": 0.01, "Pa": 0.06, "V": 0.69}, "threshold_shift_V": -0.681, "largest_force_left_eV_per_angstrom": 0.599, "dopants": {"Pa": {"effective_coordination_number": 5.38, "oxygen_bond_angstrom": 2.177, "share_of_its_oxygens_on_Si": 0.17, "share_of_its_oxygens_on_Hf": 0.55}, "V": {"effective_coordination_number": 4.11, "oxygen_bond_angstrom": 1.761, "share_of_its_oxygens_on_Si": 0.0, "share_of_its_oxygens_on_Hf": 0.56}}, "Si_O_Si_bridges": 45, "oxygens_on_one_Si": 6, "O_O_bonds": 0}, "structure_from_the_learned_potentials": {"cell_angstrom": [10.5, 10.5, 30.0], "elements": "Si O O Si O O Si O O O O O O O O O O O Si Si O Si O O O O Si Si O O Si O O Si Si O Si O Si Si O O O O Si Si O O O O O O O Si Si O O O Si Si Si O O Si O O O Si O O O Si O Hf Hf O Hf O O O Hf O O Hf O O O O O O Hf Hf Hf O O O O Hf O Hf Hf O O Hf Hf O O Hf O Hf Hf O Hf O Hf O Hf O O O O O Hf O O Hf O O O Hf O O O O O O O O O O O Hf O Hf O Pa V O O Pa O O O O O Pa O O Pa O O Pa O O O Pa O O O V O O", "tags": "1101100101110010011011110110010001000101000001111001001000110110100010101112221221122122211212112222111212211222211211112211221211212112212211121111111111111111111111111111", "positions_angstrom": [[4.019, 9.866, 11.637], [3.385, 6.75, 9.907], [6.627, 9.704, 5.563], [9.713, 0.81, 11.291], [7.044, 6.458, 12.504], [6.718, 4.893, 7.757], [4.509, 2.993, 8.47], [5.897, 2.889, 9.285], [7.6, 8.615, 7.855], [0.488, 4.247, 13.322], [5.005, 5.257, 11.676], [7.169, 9.473, 10.295], [5.556, 5.339, 5.42], [1.045, 4.351, 6.081], [4.1, 9.82, 10.024], [8.348, 3.036, 8.42], [1.243, 9.675, 5.694], [7.353, 4.698, 10.401], [0.447, 5.294, 12.058], [0.204, 8.68, 6.471], [3.379, 8.378, 11.965], [7.121, 9.992, 11.825], [3.003, 0.47, 12.186], [1.151, 8.039, 10.438], [4.457, 6.346, 7.54], [8.181, 0.733, 11.862], [2.46, 7.357, 11.078], [7.862, 9.688, 6.64], [9.864, 2.401, 6.384], [10.134, 1.187, 15.482], [4.021, 10.445, 8.58], [7.293, 3.114, 5.972], [2.915, 6.08, 5.447], [0.671, 3.099, 10.068], [3.371, 5.82, 8.602], [4.822, 3.277, 6.891], [7.117, 3.914, 9.001], [10.021, 10.057, 10.323], [1.555, 5.878, 6.336], [6.435, 5.856, 11.124], [3.652, 4.265, 9.02], [3.831, 10.454, 5.459], [1.917, 5.953, 7.918], [3.85, 1.557, 8.669], [6.113, 4.17, 6.418], [1.82, 1.557, 12.47], [6.491, 7.032, 9.96], [0.326, 4.611, 10.581], [5.528, 10.213, 12.158], [1.891, 1.73, 6.312], [5.171, 9.845, 7.598], [1.854, 2.57, 11.123], [8.015, 0.734, 7.129], [0.844, 2.901, 6.817], [7.01, 7.648, 13.612], [9.223, 9.119, 5.962], [2.683, 10.059, 7.744], [0.941, 3.118, 8.43], [10.403, 8.661, 9.627], [7.549, 8.166, 9.424], [2.395, 0.167, 6.258], [1.921, 6.096, 12.007], [7.702, 8.95, 12.932], [8.362, 2.306, 6.95], [0.345, 0.846, 12.458], [4.749, 7.971, 5.541], [0.517, 7.113, 6.079], [4.431, 6.442, 5.925], [9.089, 7.701, 9.735], [0.293, 8.938, 8.078], [9.906, 2.141, 10.391], [5.069, 9.499, 5.999], [7.712, 5.045, 16.746], [6.222, 2.202, 20.454], [7.183, 6.921, 16.956], [3.771, 9.126, 22.761], [4.888, 7.377, 23.049], [6.253, 0.374, 24.522], [7.445, 1.088, 19.373], [3.769, 5.631, 22.761], [4.886, 0.376, 23.047], [10.285, 7.231, 20.958], [2.878, 6.872, 14.371], [7.552, 9.12, 24.15], [3.771, 2.128, 22.759], [8.048, 8.927, 20.175], [9.021, 5.623, 22.761], [6.297, 2.12, 22.563], [8.696, 0.37, 24.572], [3.212, 9.083, 19.033], [9.232, 7.632, 19.304], [2.303, 9.124, 24.154], [0.992, 5.47, 20.354], [3.447, 3.878, 24.573], [2.684, 2.684, 17.514], [5.08, 3.912, 20.927], [8.696, 3.869, 24.571], [4.886, 3.879, 23.047], [8.701, 7.372, 24.578], [7.548, 2.12, 24.148], [4.187, 8.114, 15.543], [8.064, 10.346, 16.846], [3.768, 9.898, 16.113], [2.3, 2.127, 24.149], [3.455, 7.064, 18.845], [1.004, 3.877, 24.523], [9.023, 9.12, 22.76], [1.452, 9.345, 20.368], [0.006, 0.308, 20.962], [10.14, 7.372, 23.053], [10.136, 3.872, 23.048], [1.052, 9.115, 22.57], [7.551, 5.621, 24.15], [0.288, 8.928, 18.803], [6.172, 9.238, 20.321], [3.452, 7.379, 24.58], [0.802, 2.111, 20.377], [5.264, 7.46, 20.773], [7.695, 2.504, 17.284], [5.727, 9.989, 18.448], [6.299, 9.118, 22.566], [6.259, 7.372, 24.523], [3.647, 3.843, 18.936], [10.371, 2.512, 18.59], [6.254, 3.875, 24.521], [2.3, 5.627, 24.153], [2.246, 3.614, 20.373], [1.047, 2.12, 22.565], [2.26, 0.709, 19.866], [8.981, 3.887, 18.248], [6.298, 5.622, 22.565], [5.294, 0.405, 21.011], [1.049, 5.621, 22.567], [7.448, 3.915, 19.777], [8.888, 7.888, 17.266], [3.447, 0.378, 24.572], [9.02, 2.119, 22.757], [9.948, 5.603, 18.927], [1.009, 7.371, 24.528], [1.005, 0.376, 24.523], [2.246, 7.262, 20.438], [6.284, 5.55, 20.388], [4.73, 2.092, 19.107], [10.137, 0.371, 23.048], [10.276, 3.868, 20.973], [9.268, 5.111, 14.516], [6.989, 0.842, 17.638], [9.712, 6.181, 12.587], [4.921, 3.952, 17.113], [6.191, 3.486, 15.743], [10.028, 3.935, 16.27], [5.272, 7.508, 17.084], [2.252, 5.427, 18.658], [5.195, 5.424, 14.774], [4.811, 3.035, 13.958], [3.653, 0.434, 17.955], [2.095, 2.23, 13.914], [0.85, 8.94, 15.246], [1.138, 2.386, 16.042], [4.792, 5.57, 19.076], [5.572, 8.134, 14.159], [3.869, 4.691, 13.464], [7.826, 7.057, 14.901], [5.651, 1.257, 16.593], [0.261, 6.418, 15.442], [10.237, 9.698, 16.505], [2.383, 4.629, 15.514], [2.673, 7.254, 16.891], [1.531, 0.464, 17.093], [1.928, 6.247, 15.656], [7.351, 6.632, 19.009], [7.76, 3.697, 14.284]]}, "structure_after_r2SCAN": {"cell_angstrom": [10.5, 10.5, 30.0], "elements": "Si O O Si O O Si O O O O O O O O O O O Si Si O Si O O O O Si Si O O Si O O Si Si O Si O Si Si O O O O Si Si O O O O O O O Si Si O O O Si Si Si O O Si O O O Si O O O Si O Hf Hf O Hf O O O Hf O O Hf O O O O O O Hf Hf Hf O O O O Hf O Hf Hf O O Hf Hf O O Hf O Hf Hf O Hf O Hf O Hf O O O O O Hf O O Hf O O O Hf O O O O O O O O O O O Hf O Hf O Pa V O O Pa O O O O O Pa O O Pa O O Pa O O O Pa O O O V O O", "tags": "1101100101110010011011110110010001000101000001111001001000110110100010101112221221122122211212112222111212211222211211112211221211212112212211121111111111111111111111111111", "positions_angstrom": [[4.139, 9.926, 11.602], [3.457, 6.839, 9.839], [6.627, 9.704, 5.563], [9.793, 0.945, 11.263], [7.338, 6.444, 12.333], [6.718, 4.893, 7.757], [4.509, 2.993, 8.47], [5.884, 2.919, 9.316], [7.6, 8.615, 7.855], [0.757, 4.349, 13.17], [5.158, 5.292, 11.586], [7.207, 9.616, 10.2], [5.556, 5.339, 5.42], [1.045, 4.351, 6.081], [4.182, 9.798, 9.999], [8.348, 3.036, 8.42], [1.243, 9.675, 5.694], [7.469, 4.723, 10.338], [0.715, 5.43, 11.952], [0.204, 8.68, 6.471], [3.538, 8.442, 11.985], [7.206, 10.109, 11.734], [3.073, 0.513, 12.056], [1.266, 8.169, 10.463], [4.457, 6.346, 7.54], [8.262, 0.849, 11.829], [2.61, 7.472, 11.048], [7.862, 9.688, 6.64], [9.864, 2.401, 6.384], [10.887, 0.883, 15.191], [4.021, 10.445, 8.58], [7.293, 3.114, 5.972], [2.915, 6.08, 5.447], [0.738, 3.199, 10.042], [3.371, 5.82, 8.602], [4.822, 3.277, 6.891], [7.117, 3.914, 9.001], [10.138, 10.214, 10.274], [1.555, 5.878, 6.336], [6.57, 5.891, 11.034], [3.652, 4.265, 9.02], [3.831, 10.454, 5.459], [1.917, 5.953, 7.918], [3.85, 1.557, 8.669], [6.113, 4.17, 6.418], [1.946, 1.637, 12.344], [6.57, 7.104, 9.923], [0.519, 4.752, 10.488], [5.629, 10.339, 12.12], [1.891, 1.73, 6.312], [5.171, 9.845, 7.598], [1.957, 2.629, 11.008], [8.015, 0.734, 7.129], [0.844, 2.901, 6.817], [7.21, 7.658, 13.376], [9.223, 9.119, 5.962], [2.683, 10.059, 7.744], [0.941, 3.118, 8.43], [10.486, 8.764, 9.656], [7.616, 8.255, 9.428], [2.395, 0.167, 6.258], [2.173, 6.189, 11.966], [7.839, 9.0, 12.725], [8.362, 2.306, 6.95], [0.451, 0.98, 12.409], [4.749, 7.971, 5.541], [0.517, 7.113, 6.079], [4.431, 6.442, 5.925], [9.153, 7.839, 9.817], [0.293, 8.938, 8.078], [9.941, 2.324, 10.442], [5.069, 9.499, 5.999], [8.275, 5.132, 16.379], [6.973, 2.212, 19.994], [7.593, 6.999, 16.628], [4.472, 9.133, 22.263], [5.59, 7.385, 22.552], [6.955, 0.382, 24.024], [8.264, 1.149, 18.967], [4.471, 5.639, 22.263], [5.588, 0.384, 22.549], [10.967, 7.266, 20.456], [3.317, 6.476, 14.451], [8.253, 9.128, 23.652], [4.472, 2.136, 22.261], [8.764, 8.97, 19.762], [9.723, 5.631, 22.263], [6.999, 2.128, 22.065], [9.398, 0.378, 24.074], [3.997, 9.126, 18.762], [9.856, 7.661, 18.818], [3.005, 9.132, 23.656], [1.66, 5.492, 19.815], [4.148, 3.886, 24.075], [3.362, 2.456, 17.268], [5.736, 3.906, 20.433], [9.397, 3.876, 24.073], [5.587, 3.887, 22.549], [9.402, 7.38, 24.08], [8.25, 2.127, 23.65], [4.304, 8.303, 15.166], [9.016, 10.394, 16.58], [4.465, 10.148, 15.769], [3.002, 2.134, 23.651], [4.178, 7.124, 18.385], [1.706, 3.884, 24.025], [9.724, 9.128, 22.263], [2.122, 9.324, 19.912], [0.697, 0.319, 20.45], [10.842, 7.38, 22.555], [10.838, 3.879, 22.55], [1.753, 9.123, 22.072], [8.253, 5.629, 23.652], [0.965, 8.88, 18.291], [6.883, 9.202, 19.878], [4.154, 7.386, 24.082], [1.526, 2.12, 19.91], [5.906, 7.446, 20.33], [8.362, 2.558, 16.865], [6.576, 9.932, 17.987], [7.001, 9.126, 22.068], [6.96, 7.38, 24.026], [4.383, 3.842, 18.468], [11.094, 2.537, 18.091], [6.956, 3.883, 24.024], [3.002, 5.635, 23.655], [2.903, 3.716, 19.858], [1.749, 2.128, 22.067], [2.985, 0.716, 19.497], [9.599, 3.909, 17.859], [7.0, 5.63, 22.067], [6.005, 0.407, 20.495], [1.75, 5.628, 22.07], [8.118, 3.968, 19.365], [9.383, 7.908, 16.819], [4.148, 0.386, 24.074], [9.722, 2.127, 22.26], [10.608, 5.64, 18.428], [1.711, 7.379, 24.03], [1.707, 0.384, 24.025], [2.896, 7.204, 19.92], [6.919, 5.562, 19.952], [5.533, 2.122, 18.628], [10.838, 0.378, 22.55], [10.941, 3.867, 20.452], [9.698, 5.254, 14.405], [7.828, 0.797, 17.25], [10.052, 6.374, 12.549], [5.492, 3.888, 16.699], [6.757, 3.29, 15.335], [10.586, 3.909, 15.956], [5.605, 7.56, 16.624], [2.93, 5.419, 17.956], [5.706, 5.158, 14.429], [5.184, 2.844, 13.751], [4.416, 0.462, 17.664], [2.408, 2.363, 13.714], [2.164, 9.024, 14.765], [1.625, 2.298, 15.914], [5.474, 5.59, 18.589], [5.719, 8.019, 13.837], [4.161, 4.506, 13.382], [8.11, 7.164, 14.639], [6.485, 1.187, 16.143], [0.885, 6.486, 15.462], [11.232, 9.405, 16.028], [2.815, 4.341, 15.504], [3.005, 7.578, 16.736], [2.132, 0.305, 16.84], [2.453, 5.993, 15.883], [7.946, 6.724, 18.64], [8.337, 3.794, 13.962]]}, "run_times": ["melt and quench of 2 cells with the learned potential PET-MAD, 64 runs (172 atoms): 1,989 to 6,439 s each on 4 vCPUs (AMD EPYC, Intel Xeon).", "r²SCAN relaxation, 128 runs (172 atoms): 423 to 2,079 s each on 16 vCPUs (AMD EPYC, Intel Xeon).", "HSE06 single point, 4 runs (172 atoms): 623 to 1,666 s each on 16 vCPUs (AMD EPYC, Intel Xeon)."]}